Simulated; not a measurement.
{"formula": "Al", "space_group": "P-62m", "property": "Bader charges", "method": {"name": "r²SCAN, with Bader's analysis of the density", "program": "our DFT code", "known_error": "In our tests on over 100 crystals, our DFT code's and VASP's mean charges of an element differed by 0.01 e in the median, and by about 0.3 e at most, in perchlorates, where our DFT code's match a calculation with all the electrons."}, "notes": ["Sites are numbered by element in the order of the structure's list, and are given only where an element's atoms differ by 0.05 e or more.", "A Bader charge is not an oxidation state: in a salt it's usually smaller, and in an alloy it also counts how the atoms share the space.", "Our own script averages the atoms' charges, and gives any maximum of the density on a bond between two like atoms of a non-metal or metalloid to those atoms.", "Electrons between the atoms, as in an electride, count as an atom's unless the density has a maximum there."], "caution": "The crystal's structure or ground state is in some doubt; see the notes after the results.", "values": {"mean_charges_e": {"Al": 0.0}, "charges_of_unlike_sites_e": {"Al1": -0.28, "Al2": -0.22, "Al3": 0.18, "Al4": 0.06}, "mean_basin_volumes_Å3": {"Al": 16.2}}, "structure": {"cell": {"a": 7.774, "c": 2.793}, "sites": [["Al", "1a", 0, 0, 0], ["Al", "2d", "1/3", "2/3", 0.5], ["Al", "3f", 0.3657, 0, 0], ["Al", "3g", 0.6979, 0, 0.5]], "relaxed_in": "r²SCAN", "starting_structure": "a calculated one from the Alexandria database"}, "ground_state": {"method": "r²SCAN", "program": "our DFT code", "energy_above_hull_meV_per_atom": 67, "magnetic_order": "none"}, "notes_on_the_results": {"notes": ["The remaining notes are on the crystal's structure and ground state.", "Another structure of this formula, a measured one (COD 9012002) in space group Fm-3m, lies 65 meV per atom below the crystal."]}, "run_times": {"this_property": ["Our DFT code, r²SCAN single point with Bader charges (9 atoms, 882 k-points): 19 s on 4 vCPUs (AMD EPYC)."]}}